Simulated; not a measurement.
{"formula": "RaCr5Se8", "space_group": "C2/m", "property": "electric field gradients and quadrupole couplings", "method": {"name": "r²SCAN", "program": "dft", "known_error": "In our tests on 74 crystals, none a known magnet or with a U, 83 quadrupole couplings lay typically 10% from the measured ones, but small ones can be far off, and in four salts with nearly degenerate d orbitals Fe's Mössbauer splittings were mostly 1.6 to 3 times too large."}, "notes": ["The gradients are for atoms at rest. Vzz is the tensor's principal value of largest size. A coupling is the size of eQVzz/h, for the isotope's tabulated quadrupole moment Q (Stone, IAEA, INDC(NDS)-0833, 2021). A site's number counts its element's sites in the structure's order.", "We haven't compared a gradient at Ra with measurement, so the known error doesn't cover it.", "The gradients are those of the magnetic state, whose order, uneven filling of the orbitals or slight distortion can give a site a gradient or an asymmetry that the structure's symmetry forbids. Where it makes a site's atoms differ, the largest is given. An NQR line leaves out the hyperfine field of that order, which would split it.", "The values leave out spin–orbit coupling.", "The remaining notes are on the crystal's structure and ground state.", "Nearly all the compounds of Ra from which the hull is built are copies of like elements' compounds, so a missing competing phase is likelier than usual.", "Without a U, r²SCAN can turn an insulating sulfide or selenide with moments into a metal, as r²SCAN did GaV₄S₈ in our tests, though most such metals had no gap in HSE06 either.", "r²SCAN can give a metal moments that are too large, or that the real one lacks, and can choose the wrong order.", "r²SCAN's large moments on Cr made several metals' volumes over 5% too large in our tests."], "caution": "Some of these results are doubtful; see the notes after them.", "structure": {"cell": {"a": 18.728, "b": 3.777, "c": 9, "beta": 104.88}, "sites": [["Ra", "2a", 0, 0, 0], ["Cr", "2d", 0, 0.5, 0.5], ["Cr", "4i", 0.1578, 0, 0.4745], ["Cr", "4i", 0.2037, 0, 0.8331], ["Se", "4i", 0.073, 0, 0.6566], ["Se", "4i", 0.264, 0, 0.3454], ["Se", "4i", 0.3326, 0, 0.0115], ["Se", "4i", 0.4158, 0, 0.6812]], "relaxed_in": "r²SCAN", "starting_structure": "a guess, made by putting other elements into another crystal's structure, with its cell estimated from like compounds, by learned potentials and a fit to DFT's volumes"}, "values": {"sites": {"Ra": {"Vzz_1e21_V_per_m2": 30.3, "asymmetry": 0.55}, "Cr1": {"Vzz_1e21_V_per_m2": -0.64, "asymmetry": 0.97, "Vzz_axis": "along b", "isotope": "53Cr", "quadrupole_coupling_size_MHz": 2.33, "highest_NQR_line_MHz": 1.33}, "Cr2": {"Vzz_1e21_V_per_m2": -2.18, "asymmetry": 0.01, "Vzz_axis": "towards a neighbouring Se", "isotope": "53Cr", "quadrupole_coupling_size_MHz": 7.9, "highest_NQR_line_MHz": 3.95}, "Cr3": {"Vzz_1e21_V_per_m2": -1.58, "asymmetry": 0.19, "Vzz_axis": "towards a neighbouring Se", "isotope": "53Cr", "quadrupole_coupling_size_MHz": 5.74, "highest_NQR_line_MHz": 2.89}, "Se1": {"Vzz_1e21_V_per_m2": 5.54, "asymmetry": 0.07}, "Se2": {"Vzz_1e21_V_per_m2": -5.48, "asymmetry": 0.9}, "Se3": {"Vzz_1e21_V_per_m2": 3.14, "asymmetry": 0.37}, "Se4": {"Vzz_1e21_V_per_m2": -2.98, "asymmetry": 0.89}}}, "ground_state": {"method": "r²SCAN", "program": "dft", "energy_above_hull_meV_per_atom": 3, "magnetic_order": "ferromagnetic"}, "notes_on_the_results": {"notes": ["By Löwdin's projections, Cr1's d orbitals hold 4.75 electrons, and dxy + dx²−y² − (dxz + dyz)/2 − dz² is −0.03, with z along the axis of Vzz; Cr2's d orbitals hold 4.74 electrons, and dxy + dx²−y² − (dxz + dyz)/2 − dz² is −0.07, with z along the axis of Vzz; Cr3's d orbitals hold 4.74 electrons, and dxy + dx²−y² − (dxz + dyz)/2 − dz² is −0.03, with z along the axis of Vzz. These counts move charge from anions to cations, so they compare only between sites with like neighbours, and to about 0.03 electron. A positive imbalance makes Vzz more positive, but uneven p orbitals, which aren't counted, often outweigh it.", "At Ra, Se1, Se2, Se3 and Se4, a coarser mesh of k-points may change the gradient by up to a quarter, or by 0.04 × 10²¹ V/m² where it is small.", "Where the asymmetry is near 1, Vzz's sign and axis say little."]}, "run_times": {"this_property": ["r²SCAN single point with electric field gradients, 2 runs (14 atoms, spin-polarised): 2.8 min (360 k-points) and 4.0 min (648 k-points) on 16 vCPUs (Intel Xeon).", "r²SCAN single point (14 atoms, 360 k-points, spin-polarised): 2.5 min on 16 vCPUs (Intel Xeon).", "Together these used 2.5 vCPU-hours."]}}